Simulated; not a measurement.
{"defect": "a dangling bond on N, backed by three Ga", "passivant": "O in place of the N", "place": "1.2 Å into the GaN from interface 2, the N face, (000-1), of GaN under Al₂O₃", "stack": "Al₂O₃ on GaN(0001)", "series": ["one dangling bond's passivants (at H166, a dangling bond on N, backed by three Ga) in a stack of Al₂O₃ on GaN(0001), by the passivant", "O in place of the N on the dangling bonds in a stack of Al₂O₃ on GaN(0001)", "O in place of the X (X is the site's own atom), at the dangling bond that H166 leaves in a stack of Al₂O₃ on Al₀.₂₅Ga₀.₇₅N(0001), and in stacks of the same bonding, by the channel's share of Al"], "model": "The clean cell has 285 atoms and is 11.5 × 11.5 Å in the plane. It repeats 13 Å of GaN and 11 Å of amorphous Al₂O₃, with no vacuum. The cell is a periodic stack of 13 Å of GaN(0001), at its own r²SCAN lattice in the plane, and 11 Å of amorphous Al₂O₃, of about 3.2 g/cm³. The channel's two faces have 14 Ga–O, 12 N–Al, 3 N–H and 1 Ga–H bonds. The film has just enough oxygen to close every shell. The learned potentials NEP89 and PET-MAD melted the film and cooled it over about 110 ps, with restraints that kept the faces' chosen bonds, the layers and a small dipole, and hindered its crystallising. It was chosen from several such quenches for a clean gap and a weak field in the channel, in r²SCAN. r²SCAN made and undid 24 defects in it, to let it settle, and relaxed its atoms and its period. A real interface has many local structures, and this is only one model. The disorder of so small a cell leaves a built-in field of about 0.9 V/nm in the film, in HSE06, which shifts its levels with depth. The Al₂O₃ has partly ordered, following the crystal, with its O in five planes, so it is no true glass, though its band edges are taken as the glass's.", "method": "Plane-wave PAW DFT in our DFT code, with waves that fade out about a cutoff of 510 eV and end at 561, the one k-point (¼, ¼, ¼) and 0.01 eV of Gaussian smearing. The meta-GGA r²SCAN and the screened hybrid HSE06 each relaxed all the atoms, at a fixed lattice. The learned potential PET-MAD, which knows no charge, relaxed 11 starts of the bare defect and 16 with the passivant, and proposed their forms. Rough neutral single points, and then the relaxed states' orbitals, suggested which charges could be stable with the Fermi level between about -1.5 and 4.0 eV on HSE06's scale below. No charge past ±4 was tried, nor past ±2 in a cell that differs from the clean one only by an O atom or an added H. r²SCAN relaxed the likeliest forms, and any that were built by rule, with the charge +3, +2, +1, 0 or −1 when bare and +2, +1 or 0 with the passivant. HSE06 relaxed the lowest of them, and further starts. Each charge's lowest state was then solved again with a free spin and a search for lower electronic states. A charge counts only if it stays at the defect, and its periodic images are removed by this study's own solution of Komsa and Pasquarello's model for layered dielectrics. The single points are only of the charges that HSE06 holds. So small a cell can't show a shallow level. A layer's band edges are calculated apart, in the same functional on a k-mesh, and lined up by the potential at its inner atoms. They are the bulk material's, and lack a thin layer's confinement, though a monolayer's are those of the lone sheet. A crystal's have r²SCAN's shift from spin–orbit coupling, which nothing else has, and a glass's lie in the tails of its bands. No energy has vibrations or temperature.", "known_errors": "Against 10 measured activation energies of H₂'s reaction with dangling bonds and of the H's loss, with zero-point terms, HSE06 was 0.35 eV off on average (16% of their size). That missed our marks, but beat predicting no change between like cases. The others' mean misses were: HISS 0.36 eV (17%), r²SCAN 0.39 eV (18%). At the Si and Ge of a channel, its barriers counted from H₂ in the gas were on average 0.33 eV too low (21%), and its energies to free an H atom 0.48 eV too high (18%). Some of the measured barriers count from H₂ dissolved in the oxide, which could move that first error by 0.1 eV (6%) either way. Those are all in Si, SiGe, SiC or SiO₂, and no other material's, passivant's or step's energy was checked. r²SCAN's anharmonic X–H stretches were on average 2.6% from 12 measured ones, some of them on free surfaces. That failed our check, as it did no better between like cases than predicting no change. Against 10 measured levels of dangling bonds at Si and SiC under SiO₂, HSE06 was 0.58 eV off on average (28% of the gap). That failed our check, as it did no better between like cases than predicting no change. On Si its +1/0 levels were on average 0.31 eV too low (28%), and its 0/−1 levels 0.13 eV too high (12%). On SiC those of a C adatom over a second-layer C, which may not be the measured centre, were 2.01 eV too high (62%). On the hollow site, which was tried afterwards, its +1/0 level was 0.43 eV too low (13%), and its 0/−1 level 0.92 eV too high (28%). Against 46 measured levels of main-group defects in bulk crystals, placed in the middle of such stacks' channels, HSE06 gave a value for 43, and was 0.13 eV off on average (7% of the gap). That missed our marks, but beat predicting no change between like cases. Against 24 measured levels of transition metals placed likewise, HSE06 was 0.18 eV off on average (13% of the gap). That passed our check. Against 9 measured levels in insulators, which are less surely assigned, HSE06 gave a value for 7, and was 0.54 eV off on average (8% of the insulator's calculated gap), mostly too low. That missed our marks, but beat predicting no change between like cases. Against 36 measured valence offsets at insulators, HSE06 was 0.73 eV off on average (36% of their size), mostly too low. That missed our marks, but beat predicting no change between like cases. HSE06's isotropic hyperfine couplings were a median of 22% from 9 measured ones. That missed our marks, but beat predicting no change between like cases. This stack's HSE06 barrier for holes from GaN into amorphous Al₂O₃, at its (0001) face, is 0.65 eV (60%) under the median of 5 laboratories' measurements, which span 1.4 eV. This stack's HSE06 barrier for holes from GaN into amorphous Al₂O₃, at its (000-1) face, is 0.56 eV (28%) under one laboratory's measurement. This stack's HSE06 barrier for electrons from GaN into amorphous Al₂O₃, at its (0001) face, is 0.40 eV (18%) under one laboratory's measurement. A 4×4 k-mesh moved r²SCAN's formation energies of seven defects by up to 0.03 eV (about 1%) in a stack on Si that is 12 Å wide, and a Si vacancy's by 0.18 eV (about 5%) in one of 11 Å. The search for forms had one round unless the method says two, and it can miss a lower one, above all in a glass. After one round, a harder search put some charge over 0.1 eV lower in r²SCAN in 18 of 70 random defects, by 0.55 eV on average (19% of those formation energies) and up to 1.3. After two, a third round did so in 8 of 50 others, by 0.47 eV on average (23% of those formation energies) and up to 1.0. A state with fewer than two unpaired electrons had our DFT code's light search for lower electronic states, and its standard one lowered none of 180 such states. In 139 defects, VASP's r²SCAN levels on the same structures differed by 0.02 eV on average (0.8% of the first layer's HSE06 gap). In 73 cases drawn at random, a wider search from another seed found a passivated form over 0.1 eV lower in r²SCAN for 21, by up to 3.44 eV (74% of its binding energy). In 69 cases, VASP's r²SCAN binding energy on the same structures differed by 0.03 eV on average (0.5%).", "notes": ["With the passivant: None of the other charges that were tried gave HSE06 a deep level in that range. This cell can't show a shallow level."], "conventions": "Edges, levels and orbitals count from each functional's own valence edge of GaN, where that layer comes nearest to the bare defect. A built-in field makes that edge vary with depth, which moves any energy that changes the charge. A binding energy is what it takes to remove the passivant, and a reaction energy is negative where passivation gives energy off. An energy at an edge or at mid-gap has the Fermi level there in GaN, and each defect in its lowest held charge. Atoms keep their numbers in the clean stack, added ones follow those, and z runs across the layers. Each near atom is at its periodic image nearest the defect, so a bond may cross the cell's edge. An IAO charge is an atom's charge in our DFT code's intrinsic atomic orbitals.", "band_edges_eV": {"HSE06": {"GaN": {"valence": 0.0, "conduction": 3.21}, "amorphous Al₂O₃": {"valence": -1.45, "conduction": 3.99}}, "HISS": {"GaN": {"valence": 0.0, "conduction": 4.06}, "amorphous Al₂O₃": {"valence": -1.72, "conduction": 4.79}}, "TASK": {"GaN": {"valence": 0.0, "conduction": 3.11}, "amorphous Al₂O₃": {"valence": -1.28, "conduction": 4.83}}, "r²SCAN": {"GaN": {"valence": 0.0, "conduction": 2.36}, "amorphous Al₂O₃": {"valence": -1.18, "conduction": 3.19}}, "G₀W₀ from HSE06, in the bulk crystal, on HSE06's scale, with no like correction to the defect's levels": {"known_error": "G₀W₀'s edges aren't shown to be better than the hybrids'. It has no vertex terms or vibrations, its gap of Si is 1.41 eV, or 26% over the 1.12 measured at room temperature, and a start from r²SCAN made seven crystals' gaps 6 to 15% narrower.", "GaN": {"valence": -0.8, "conduction": 3.11}}}, "reaction_energy_at_mid-gap_eV": {"exchanging atoms with O₂ molecules and N₂ molecules": {"HSE06": -4.12, "HISS": -4.19, "r²SCAN": -3.94}}, "effect on the gap of GaN": {"bare, it has a deep level in the gap; with the passivant, it is neutral across the gap": ["HSE06", "HISS", "r²SCAN"]}, "lowest_held_charges_as_the_Fermi_level_rises_through_that_gap": {"bare": {"HSE06": ["0", "−1"], "HISS": ["0", "−1"], "TASK": ["0", "−1"], "r²SCAN": ["0", "−1"]}, "passivated": {"HSE06": ["0"], "HISS": ["0"], "r²SCAN": ["0"]}}, "charge_transition_levels_eV": {"bare": {"0/−1": {"HSE06": 1.28, "HISS": 1.72, "TASK": 0.7, "r²SCAN": 0.75}}, "passivated": "No deep level was found."}, "agreement_of_the_functionals": {"all_give_the_reaction_with_the_elements_one_sign": true, "all_give_one_effect_on_the_gap": true}, "bare_at_mid-gap_in_HSE06": [{"charge": "−1", "net_spin_moment_mu_B": 0, "atoms": [{"atom": "N1", "bonds_angstrom": {"Ga17": 1.864, "Ga16": 1.866, "Ga28": 1.871}, "bond_angles_degrees": [111.5, 113.4, 113.9], "iao_charge": -0.92, "iao_charge_in_the_clean_stack": -0.82}], "largest_move_of_a_host_atom_angstrom": {"within 5 Å": 0.09, "beyond": 0.06}, "localised_orbitals": [{"eV": 0.74, "spin": "both", "filling": 1.0, "share_on_the_near_atoms": 0.91, "largest_shares": {"N1": 0.63}}], "included_correction_for_periodic_images_eV": 0.11}], "passivated_in_HSE06": [{"charge": "0", "net_spin_moment_mu_B": 0, "atoms": [{"atom": "O286", "bonds_angstrom": {"Ga16": 1.915, "Ga17": 1.916, "Ga28": 1.925}, "bond_angles_degrees": [113.7, 115.5, 116.4], "iao_charge": -0.74}], "new_bonds_angstrom": {"Ga16–O286": 1.91, "Ga17–O286": 1.92, "Ga28–O286": 1.92}, "largest_move_of_a_host_atom_angstrom": {"within 5 Å": 0.03, "beyond": 0.02}, "included_correction_for_periodic_images_eV": 0.0, "near_atoms_angstrom": {"O286": [0.0, 0.0, 0.0], "Ga16": [-0.41, -1.81, 0.47], "Ga17": [1.81, 0.5, 0.37], "Ga28": [-1.33, 1.32, 0.44], "N32": [1.78, 0.52, 2.34], "Ga46": [0.02, 0.01, 3.01], "N43": [-1.31, 1.29, 2.39], "N31": [-0.42, -1.79, 2.41], "N15": [-2.21, -2.25, -0.06], "N10": [-3.05, 0.76, -0.23], "N3": [2.17, 2.3, -0.26], "N2": [3.07, -0.8, -0.37], "N5": [0.9, -3.05, -0.3], "N13": [-0.85, 3.08, -0.22], "O210": [-2.18, -0.68, -2.62], "O190": [0.53, 2.33, -2.72], "O254": [1.58, -1.61, -2.9]}}], "charges_tried_and_not_held_with_the_passivant": {"HSE06": {"+1": "a hole lay in the stack's own filled states, wholly or in part"}, "r²SCAN": {"+2": "a hole lay in the stack's own filled states, wholly or in part", "+1": "a hole lay in the stack's own filled states, wholly or in part"}}, "run_times": ["r²SCAN relaxation in our DFT code, 12 runs (284 to 285 atoms): 74 to 431 s each on 16 vCPUs (AMD EPYC, Intel Xeon, Intel Xeon 6975P-C).", "search of the defect's forms with the learned potential PET-MAD, 2 runs (284 atoms): 179 to 248 s each on 16 vCPUs (AMD EPYC).", "r²SCAN single point with a search for lower states in our DFT code, 2 runs (284 to 285 atoms): 141 to 173 s each on 16 vCPUs (AMD EPYC).", "r²SCAN rough single points on the proposed forms in our DFT code, 3 runs (284 atoms): 47 to 122 s each on 16 vCPUs (AMD EPYC, Intel Xeon).", "r²SCAN single point with a search for lower states in our DFT code, 2 runs (284 atoms): 13 to 14 s each on one H200.", "HSE06 relaxation in our DFT code, 2 runs (284 to 285 atoms): 342 to 452 s each on 16 vCPUs (AMD EPYC, Intel Xeon).", "HSE06 single point with a search for lower states in our DFT code, 2 runs (284 to 285 atoms): 611 to 1,267 s each on 32 vCPUs (AMD EPYC).", "HSE06 relaxation in our DFT code, 3 runs (284 atoms): 20 to 39 s each on one H200.", "HSE06 single point with a search for lower states in our DFT code, 3 runs (284 atoms): 42 to 45 s each on one H200.", "HISS single point with a search for lower states in our DFT code, 2 runs (284 atoms): 64 to 68 s each on one H200.", "HISS single point with a search for lower states in our DFT code, 2 runs (284 to 285 atoms): 607 to 1,364 s each on 32 vCPUs (AMD EPYC, Intel Xeon).", "TASK single point with a search for lower states in our DFT code, 3 runs (284 to 285 atoms): 132 to 240 s each on 16 vCPUs (AMD EPYC).", "HSE06 relaxation in our DFT code (284 atoms): 1,376 s on 32 vCPUs (Intel Xeon)."]}